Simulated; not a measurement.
{"formula": "AgAlTeS", "space_group": "Cc", "property": "lattice thermal conductivity", "of": {"temperature_K": 600}, "method": {"name": "the phonons' Boltzmann equation with three-phonon, four-phonon and isotope scattering, and wave-like tunnelling between branches, on forces from r²SCAN+rVV10", "program": "The DFT code, phono3py 4.13 and FourPhonon 1.3, with our own scripts for the force constants", "known_error": "In our tests near 300 K, some in PBEsol, crystals that were too anharmonic for this method or had imaginary modes came out at 0.3 to 4 times the measured value."}, "notes": ["Te and S are ordered here on sites with like surroundings, over which a real sample may mix them at random. The conductivity is the ordered model's. Scattering by disorder is left out, so the disordered alloy's may be several times lower, above all where it mixes unlike masses.", "Wavevectors q are in the reciprocal axes of the conventional cell.", "The values leave out spin–orbit coupling.", "The remaining notes are on the crystal's structure and ground state.", "r²SCAN+rVV10 puts Cu's and Ag's filled d levels too high, so such a compound's gap is typically 0.6 to 1.1 eV too narrow, and can close."], "caution": "Some of these results are doubtful; see the notes after them.", "values": {"conductivity_W_per_m_K": null}, "structure": {"cell": {"a": 8.503, "b": 8.535, "c": 6.848, "beta": 125.71}, "sites": [["Ag", "4a", 0, 0.1505, 0], ["Al", "4a", 0.0387, 0.3913, 0.498], ["Te", "4a", 0.1625, 0.1333, 0.746], ["S", "4a", 0.1348, 0.3997, 0.2505]], "relaxed_in": "r²SCAN+rVV10", "starting_structure": "a calculated one from the Open Quantum Materials Database"}, "ground_state": {"method": "r²SCAN+rVV10", "program": "dft", "energy_above_hull_meV_per_atom": 61, "magnetic_order": "none"}, "notes_on_the_results": {"notes": ["The conductivity isn't settled, since at 600 K the calculated widths of its phonons are on average 8.2% of their frequencies, and we trust this perturbation theory only up to 8%. Without four-phonon scattering, whose calculated rates are unsure once they are so high, the mean width would be 5.0%. The fitted force constants give no imaginary phonon.", "The solution itself came to 0.56 W/(m K), as a mean over directions. That and the figures below may be far off, and count as no values. In our tests, crystals that were too anharmonic mostly came out at 0.4 to 0.9 times their measured conductivities, but CuI at 4 times. The force constants were fitted to the forces in 178 randomly displaced supercells, with Born charges found by perturbation theory with r²SCAN.", "By direction, the solution came to 0.56 W/(m K) along a, 0.48 along b and 0.68 along c, and its principal values are 0.48, 0.52 and 0.68. The lowest lies along b.", "The heat capacity is 1.60 MJ/(m³ K). In displacements as large as classical thermal motion's, the cubic forces are 29% of the harmonic ones. The strongest bonds set that figure, which says little of a loosely held atom. Over all the modes, most of which carry little heat, the phonons' widths are on average 8.2% of their frequencies, and would be 5.0% without four-phonon scattering. Four-phonon collisions make 32% of the scattering of those that carry the heat.", "Half of the heat is carried by phonons below 26 cm⁻¹, and nine tenths below 197, in a spectrum that reaches 462 and whose widest gap runs from 252 to 298. Half is carried by free paths of over 9.1 nm, in modes that hold 0.55% of the heat capacity. Half is carried by phonons that are faster than 1.7 km/s, and half by those that live longer than 5.6 ps. These medians follow whichever modes still carry the heat, so more scattering can raise them.", "By frequency, in steps of 50 cm⁻¹ from zero, the shares of the heat are 72, 8, 4, 6, 1, 0, 3 and 2%, with 3% above 400. By branch, counted from the lowest at each wavevector, the first 6 carry 26, 27, 13, 3, 5 and 2%, and the other 18 together 23%.", "These are the 8 modes with the largest shares of the heat on this mesh of 1,782 wavevectors, each with its number of equivalent wavevectors, its frequency, speed and lifetime, and their joint share: branch 2 at q = (1/9, 0, 0), ×2, 9 cm⁻¹, 1.8 km/s, 88 ps, 3.0%; branch 2 at q = (0, 1/9, 0), ×2, 11 cm⁻¹, 2.4 km/s, 52 ps, 2.8%; branch 2 at q = (1/9, 0, −1/11), ×2, 10 cm⁻¹, 2.1 km/s, 54 ps, 2.4%; branch 2 at q = (1/9, 1/9, −1/11), ×4, 15 cm⁻¹, 2.2 km/s, 26 ps, 2.2%; branch 1 at q = (1/9, 1/9, 0), ×4, 12 cm⁻¹, 2.0 km/s, 29 ps, 2.0%; branch 3 at q = (0, 1/9, 0), ×2, 18 cm⁻¹, 4.0 km/s, 14 ps, 2.0%; branch 3 at q = (1/9, 0, −1/11), ×2, 22 cm⁻¹, 3.9 km/s, 13 ps, 1.9%; branch 1 at q = (0, 1/9, 1/11), ×4, 11 cm⁻¹, 1.9 km/s, 32 ps, 1.9%. The modes nearest Γ also stand for the longer waves that the mesh misses, so their shares, and those of the lowest frequencies, depend on the mesh. The four-phonon rates are sampled at random, so the lifetime and share of a mode that is scattered mostly that way can be far off.", "It would be 41% higher without four-phonon scattering, the same with one isotope of each element, and the same by relaxation times, which treat every collision as resisting the flow. Tunnelling between modes gives 26% of it, or 0.14 W/(m K), which is left out of the shares of the heat above. Our own correction for the longest sound waves, which phono3py's mesh samples poorly, gives 10% of the conductivity. In grains of 100 nm, whose walls scatter every phonon, it is 0.48 W/(m K), or 86% as much. Of the heat in those grains, tunnelling aside, half is carried below 31 cm⁻¹ and nine tenths below 305, and the lowest three branches carry 59%. With the bulk crystal's tunnelling, the conductivity within such a grain is 0.47 W/(m K) along a, 0.41 along b and 0.59 along c. Tunnelling isn't calculated again for the mean values without four-phonon scattering, with one isotope of each element and in grains, but is held at 0.14 W/(m K).", "By the fitted force constants, the lowest optical mode at Γ is 35 cm⁻¹, with 66% of its kinetic energy on Ag and 26% on Te; and the lowest mode of the waves that double the cell, at q = (1/2, 1/2, 1/2), is 28 cm⁻¹, with 52% of its kinetic energy on Ag and 41% on Te. Under 40 cm⁻¹ the fit can be off by tens of cm⁻¹, and can hide a weak instability.", "At 600 K its phonons are strongly damped. Heat then also shifts their frequencies, which is left out, and can change the value by a third or more.", "A separate calculation of its harmonic spectrum, by frozen waves, found no imaginary mode at its own wavevectors."]}, "run_times": {"this_property": ["Drawing of randomly displaced supercells: 1 s on 4 vCPUs (Intel Xeon).", "r²SCAN+rVV10 single point, 136 runs: from 7 s (32 atoms, 2×2×2 k-mesh) to 17 s (40 atoms, 12 k-points) on 16 vCPUs (AMD EPYC), summing to 25 min.", "r²SCAN+rVV10 single point, 46 runs (24 atoms): from 15 s (9 k-points) to 22 s (12 k-points) on 4 vCPUs (AMD EPYC), summing to 15 min.", "r²SCAN DFPT permittivity and Born charges with their ground state (8 atoms, 75 k-points, 320-point k-mesh for the density and further k-points of its own for the field's response): 60 s on 16 vCPUs (AMD EPYC).", "phono3py and FourPhonon, phonon Boltzmann transport with three-phonon scattering and randomly sampled four-phonon processes, after a fit of force constants to given forces (8 atoms, 1,782 three-phonon q-points): 4.9 min on 16 vCPUs (AMD EPYC).", "Together these used 9.3 vCPU-hours."]}}